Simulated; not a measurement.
{"formula": "MgS", "space_group": "R3m", "property": "lattice thermal conductivity", "of": {"temperature_K": 600}, "method": {"name": "the phonons' Boltzmann equation with three-phonon, four-phonon and isotope scattering, and wave-like tunnelling between branches, on forces from r²SCAN", "program": "The DFT code, phono3py 4.13 and FourPhonon 1.3, with our own scripts for the force constants", "known_error": "In our test of r²SCAN near 300 K on 44 crystals that are bonded in three dimensions, it lay typically 13% above single crystals' measured values and 50% above polycrystals', and one in ten was off by a factor of 2."}, "notes": ["The conductivity is a mean over directions, for the perfect lattice as it is at 0 K, whether or not that survives to this temperature.", "The force constants were fitted to the forces in 118 randomly displaced supercells, with Born charges found by perturbation theory with r²SCAN.", "The strongest bonds set the cubic forces' share, which says little of a loosely held atom.", "The carriers' medians are weighted by the heat that each mode carries, and that of the free path needn't be the product of the other two. These medians follow whichever modes still carry the heat, so more scattering can raise them.", "Branches are counted from the lowest at each wavevector.", "The phonons' mesh has 675 wavevectors, and a listed mode's share of the heat is that of all its equivalent wavevectors together. The modes nearest Γ also stand for the longer waves that the mesh misses, so their shares, and those of the lowest frequencies, depend on the mesh. The four-phonon rates are sampled at random, so the lifetime and share of a mode that is scattered mostly that way can be far off.", "Tunnelling between branches is in the conductivity, and is left out of the shares of the heat and of the medians.", "An element's sites are numbered in the order in which the structure lists them.", "Wavevectors q are in the reciprocal axes of the conventional cell.", "The remaining notes are on the crystal's structure and ground state.", "The gap in r²SCAN is typically 20 to 30% too narrow, by our tests."], "structure": {"cell": {"a": 4.011, "c": 58.633}, "sites": [["Mg", "3a", 0, 0, 0], ["Mg", "3a", 0, 0, 0.111], ["Mg", "3a", 0, 0, 0.222], ["Mg", "3a", 0, 0, 0.389], ["Mg", "3a", 0, 0, 0.611], ["Mg", "3a", 0, 0, 0.8334], ["S", "3a", 0, 0, 0.0419], ["S", "3a", 0, 0, 0.1529], ["S", "3a", 0, 0, 0.2639], ["S", "3a", 0, 0, 0.4308], ["S", "3a", 0, 0, 0.6529], ["S", "3a", 0, 0, 0.8751]], "relaxed_in": "r²SCAN", "starting_structure": "a calculated one from the Alexandria database"}, "values": {"conductivity_W_per_m_K": 13, "conductivity_by_axis_W_per_m_K": {"a": 14, "b": 14, "c": 12}, "isotopically_pure_conductivity_W_per_m_K": 13, "conductivity_in_100_nm_grains_W_per_m_K": 9.0, "conductivity_by_axis_within_one_100_nm_grain_W_per_m_K": {"a": 9.6, "b": 9.6, "c": 7.7}, "frequency_below_which_heat_is_carried_in_100_nm_grains_cm-1": {"50%": 116, "90%": 218}, "percent_of_heat_by_the_lowest_three_branches_in_100_nm_grains": 23, "lattice_thermal_diffusivity_mm2_per_s": 7.4, "isochoric_heat_capacity_MJ_per_m3_K": 1.76, "heat_carriers": {"median_free_path_nm": 25, "median_speed_km_per_s": 3.3, "median_lifetime_ps": 6.6, "percent_of_heat_capacity_that_carries_half_the_heat": 4.1}, "frequency_below_which_heat_is_carried_cm-1": {"50%": 96, "90%": 189}, "percent_of_heat_by_frequency_cm-1": {"0 to 25": 4, "25 to 50": 20, "50 to 75": 14, "75 to 100": 13, "100 to 125": 14, "125 to 150": 13, "150 to 175": 8, "175 to 200": 3, "200 to 225": 2, "225 to 250": 2, "over 250": 5}, "percent_of_heat_by_branch": {"1": 10, "2": 12, "3": 12, "4": 7, "5": 10, "6": 4, "7 to 36": 46}, "modes_that_carry_the_most_heat": [{"branch": 3, "at": "q = (1/15, 0, 0)", "equivalent_wavevectors": 6, "frequency_cm-1": 43, "speed_km_per_s": 6.5, "lifetime_ps": 76, "percent_of_heat": 6.4}, {"branch": 5, "at": "q = (0, 1/15, 1)", "equivalent_wavevectors": 6, "frequency_cm-1": 55, "speed_km_per_s": 6.4, "lifetime_ps": 31, "percent_of_heat": 2.2}, {"branch": 5, "at": "q = (1/15, 0, 1)", "equivalent_wavevectors": 6, "frequency_cm-1": 53, "speed_km_per_s": 5.9, "lifetime_ps": 33, "percent_of_heat": 2.0}, {"branch": 5, "at": "q = (0, 0, 1)", "equivalent_wavevectors": 2, "frequency_cm-1": 41, "speed_km_per_s": 7.0, "lifetime_ps": 56, "percent_of_heat": 1.9}, {"branch": 2, "at": "q = (0, 1/15, 1)", "equivalent_wavevectors": 6, "frequency_cm-1": 31, "speed_km_per_s": 4.4, "lifetime_ps": 55, "percent_of_heat": 1.8}, {"branch": 2, "at": "q = (1/15, 0, 1)", "equivalent_wavevectors": 6, "frequency_cm-1": 30, "speed_km_per_s": 3.8, "lifetime_ps": 59, "percent_of_heat": 1.5}, {"branch": 2, "at": "q = (1/15, 0, 0)", "equivalent_wavevectors": 6, "frequency_cm-1": 20, "speed_km_per_s": 3.1, "lifetime_ps": 73, "percent_of_heat": 1.4}, {"branch": 2, "at": "q = (1/15, 1/15, 1)", "equivalent_wavevectors": 12, "frequency_cm-1": 41, "speed_km_per_s": 3.4, "lifetime_ps": 36, "percent_of_heat": 1.2}], "heat_capacity_weighted_anharmonic_linewidth_percent_of_frequency": 1.9, "that_linewidth_without_four_phonon_scattering_percent": 0.8, "cubic_forces_at_classical_thermal_displacements_percent_of_harmonic": 29, "four_phonon_percent_of_heat_carrying_phonons_scattering": 22, "tunnelling_percent_of_conductivity": 3}, "ground_state": {"method": "r²SCAN", "program": "dft", "energy_above_hull_meV_per_atom": 29, "magnetic_order": "none"}, "notes_on_the_results": {"notes": ["The conductivity would be 33% higher without four-phonon scattering, and 6% lower in the relaxation-time approximation.", "Our own correction for the longest sound waves, which phono3py's mesh samples poorly, gives 8% of the conductivity.", "The grains' walls are taken to scatter every phonon. The conductivity in grains includes 0.43 W/(m K) of tunnelling, which was calculated again with the walls' scattering added to the modes' widths. The values by axis within one grain include tunnelling.", "Tunnelling isn't calculated again for the mean values without four-phonon scattering and with one isotope of each element, but is held at 0.43 W/(m K).", "By the fitted force constants, the lowest optical mode at Γ is 48 cm⁻¹, moving the atoms mostly perpendicular to c, with 56% of its kinetic energy on S (18% on S1 and 17% on S6) and 44% on Mg (14% on Mg4 and 13% on Mg3); and the lowest mode of the waves that double the cell, at q = (0, 0, 3/2), is 25 cm⁻¹, moving the atoms mostly perpendicular to c, with 57% of its kinetic energy on S (18% on S4 and 15% on S2) and 43% on Mg (14% on Mg2 and 11% on Mg6). Under 40 cm⁻¹ the fit can be off by tens of cm⁻¹, and can hide a weak instability. A mode can be low because its atoms are heavy, so these shares needn't show which atom is held most loosely.", "A separate calculation of its harmonic spectrum, by frozen waves, found no imaginary mode at its own wavevectors.", "The remaining notes are on the crystal's structure and ground state.", "The crystal lies 29 meV per atom above another structure of this formula, a measured one (COD 9008672) in space group Fm-3m."]}, "run_times": {"this_property": ["Drawing of randomly displaced supercells: 2 s on 4 vCPUs (AMD EPYC).", "r²SCAN single point, 92 runs: from 5 s (60 atoms, 4 k-points) to 28 s (60 atoms, 24 k-points) on 16 vCPUs (AMD EPYC), summing to 14 min.", "r²SCAN single point, 30 runs: from 16 s (36 atoms, 8 k-points) to 21 s (36 atoms, 9 k-points) on 4 vCPUs (AMD EPYC), summing to 9.3 min.", "r²SCAN DFPT permittivity and Born charges with their ground state (12 atoms, 49 k-points, further k-points of its own for the field's response): 20 s on 16 vCPUs (AMD EPYC).", "phono3py and FourPhonon, phonon Boltzmann transport with three-phonon scattering and randomly sampled four-phonon processes, after a fit of force constants to given forces (12 atoms, 675 three-phonon q-points): 3.3 min on 16 vCPUs (AMD EPYC).", "Together these used 5.3 vCPU-hours."]}}